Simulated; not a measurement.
{"formula": "NiRhRuO6", "space_group": "P-31c", "property": "effective masses", "method": {"name": "r²SCAN+U without spin–orbit coupling or phonons, as the bare bands' conductivity masses, averaged over each edge's carriers at 300 K", "program": "The DFT code and BoltzTraP2 26.3.1"}, "notes": ["A carrier's mass is the harmonic mean over directions.", "The distance to the next band is the least at one k-point, among the states within 0.1 eV of the edge.", "The moments are held in their order, which a real crystal may have lost at 300 K. Another order, even of nearly the same energy, can halve or double a heavy mass.", "These masses can depend strongly on the U, and with the same U two codes differed by a quarter in one of our tests. Real carriers in such a crystal may hop as small polarons, which are left out.", "Coordinates of k are in the reciprocal axes of the conventional cell.", "The remaining notes are on the crystal's structure and ground state.", "The ground state leaves out spin–orbit coupling, which is strong on Rh and Ru, and can change or remove the moments, and with them the order and any gap.", "r²SCAN+U can choose the wrong magnetic order, or give one to a crystal that really has none."], "caution": "Some of these results are doubtful; see the notes after them.", "values": {"electron_mass_mₑ": 3.4, "electron_masses_by_direction_mₑ": {"in the ab plane": 2.4, "along c": 17}, "electron_density_of_states_mass_mₑ": 4.8, "effective_density_of_conduction_states_at_300_K_per_cm3": 2.6e+20, "conduction_bottom_at": "near k = (0, 0, 0.22)", "distance_to_the_next_conduction_band_of_its_spin_eV": 0.0, "hole_mass_mₑ": 5.8, "hole_masses_by_direction_mₑ": {"in the ab plane": 4.8, "along c": 9.9}, "hole_density_of_states_mass_mₑ": 15, "effective_density_of_valence_states_at_300_K_per_cm3": 1.4e+21, "valence_top_at": "near k = (0.34, −0.17, 0.24)", "distance_to_the_next_valence_band_of_its_spin_eV": 0.01}, "structure": {"cell": {"a": 5.031, "c": 8.61}, "sites": [["Ni", "2b", 0, 0, 0], ["Rh", "2c", "1/3", "2/3", 0.25], ["Ru", "2d", "2/3", "1/3", 0.25], ["O", "12i", 0.0018, 0.3468, 0.6284]], "relaxed_in": "r²SCAN+U (U = 2.4 eV on Ni)", "starting_structure": "a calculated one from the Alexandria database"}, "ground_state": {"method": "r²SCAN+U", "program": "dft", "energy_above_hull_meV_per_atom": 97, "magnetic_order": "antiferromagnetic", "kind_of_order_is_decided_in_this_method": false}, "notes_on_the_results": {"notes": ["The gap of these bands, 0.29 eV, is well under HSE06's, 0.75, but HSE06 can overstate the gaps of such compounds, so either may be the nearer.", "The real crystal may be a metal, without these band edges.", "The remaining notes are on the crystal's structure and ground state.", "The magnetic order is undecided, since the lowest states are too close to rank with confidence.", "In its magnetic order, a distortion shifts atoms by up to 0.05 Å, which is averaged out in the structure that is given.", "The crystal has moments on Rh and Ru, which have no U, and in our tests on such compounds so narrow a gap in r²SCAN+U was typically a seventh of HSE06's."], "on_the_method": {"known_error": "We have no test on magnets or on bands as narrow as its electrons' and holes', whose masses depend strongly on the functional and the U, and whose real carriers often hop as small polarons."}}, "run_times": {"this_property": ["r²SCAN+U single point with band energies, 5 runs (18 atoms, 320 k-points, spin-polarised): from 17 s (bands at 2 k-points) to 91 s (bands at 320 k-points) on 16 vCPUs (AMD EPYC), summing to 5.0 min.", "BoltzTraP2, band interpolation and Boltzmann transport (18 atoms, 14 bands, 298 irreducible k-points): 7 s on 4 vCPUs (AMD EPYC).", "Together these used 81 vCPU-minutes."]}}